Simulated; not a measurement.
{"formula": "Zn3MnS4", "space_group": "P3m1", "property": "Bader charges", "method": {"name": "r²SCAN, with Bader's analysis of the density", "program": "our DFT code", "known_error": "In our tests on over 100 crystals, our DFT code's and VASP's mean charges of an element differed by 0.01 e in the median, and by about 0.3 e at most, in perchlorates, where our DFT code's match a calculation with all the electrons."}, "notes": ["Sites are numbered by element in the order of the structure's list, and are given only where an element's atoms differ by 0.05 e or more.", "A Bader charge is not an oxidation state: in a salt it's usually smaller, and in an alloy it also counts how the atoms share the space.", "Our own script averages the atoms' charges, and gives any maximum of the density on a bond between two like atoms of a non-metal or metalloid to those atoms.", "The remaining notes are on the crystal's structure and ground state.", "r²SCAN can choose the wrong magnetic order, or give one to a crystal that really has none."], "caution": "The crystal's structure or ground state is in some doubt; see the notes after the results.", "structure": {"cell": {"a": 3.825, "c": 12.655}, "sites": [["Zn", "1a", 0, 0, 0], ["Zn", "1a", 0, 0, 0.4919], ["Zn", "1b", "1/3", "2/3", 0.2459], ["Mn", "1b", "1/3", "2/3", 0.745], ["S", "1a", 0, 0, 0.307], ["S", "1a", 0, 0, 0.8152], ["S", "1b", "1/3", "2/3", 0.0609], ["S", "1b", "1/3", "2/3", 0.5542]], "relaxed_in": "r²SCAN", "starting_structure": "a calculated one from the Materials Project"}, "values": {"mean_charges_e": {"Zn": 0.97, "Mn": 1.22, "S": -1.03}, "charges_of_unlike_sites_e": {"S1": -0.97, "S2": -1.15, "S3": -0.97, "S4": -1.04}, "mean_basin_volumes_Å3": {"Zn": 13.2, "Mn": 13.7, "S": 26.8}}, "ground_state": {"method": "r²SCAN", "program": "our DFT code", "energy_above_hull_meV_per_atom": 10, "magnetic_order": "antiferromagnetic"}, "notes_on_the_results": {"notes": ["The remaining notes are on the crystal's structure and ground state.", "A non-collinear magnetic order, of which none was calculated, is likely to be lower.", "In its magnetic order, a distortion shifts atoms by up to 0.03 Å, which is averaged out in the structure that is given.", "Without a U, the gap in r²SCAN of a compound with moments on an open d shell can be several times too narrow."]}, "run_times": {"this_property": ["Our DFT code, r²SCAN single point with Bader charges (32 atoms, 72 k-points, spin-polarised): 62 s on 16 vCPUs (AMD EPYC)."]}}